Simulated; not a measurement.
{"formula": "MnCo2As", "space_group": "Fm-3m", "property": "optical response and colour of a metal", "method": {"name": "r²SCAN", "program": "dft", "known_error": "In our tests on 21 metals, its reflectance near 633 nm missed the measured one by 4 percentage points in the median, but by 19 to 28 in copper, TiN and AuAl₂, and in an earlier test by 38 in VN."}, "notes": ["The spectrum is that of independent particles, without local fields or spin–orbit coupling. The free electrons' damping isn't calculated, but taken as 0.1 eV. The transitions between bands are smeared by 0.1 eV, and their lifetimes, which would smooth peaks and dips, are left out.", "A reflectance is a flat surface's at normal incidence, and the colour is that of its mirror reflection in daylight. They and ε are means over polarisations. The film is free-standing and has that mean ε, and the sunlight is AM1.5G. The sphere is far smaller than the wavelength, and a value for a range is a mean over photon energy.", "These are the figures of the magnetic order that is given, and can change much with that order. The plasma energy and colour can be far off if the moments are false.", "The lowest plasmon is taken as the first energy at which ε₁ rises through zero with an ε₂ under 2, or under 5 if that zero is sharp. The strongest peak of energy loss can lie far higher. Over 8 eV ε₁ often grazes zero, so the plasmon can be many eV wide, and another zero could have counted. Its energy hasn't been tested against measurement.", "The remaining notes are on the crystal's structure and ground state.", "r²SCAN puts the magnetic metals Cr, Fe and Co too low in energy beside many of their compounds, so one that has been made can seem unstable, most of all where that element is among its competing phases.", "r²SCAN can give a metal moments that are too large, or that the real one lacks, and can choose the wrong order."], "values": {"unscreened_plasma_energy_of_free_electrons_eV": 4.95, "lowest_plasmon_eV": 21.48, "interband_onset_eV": null, "reflectance_percent": {"450 nm": 56, "550 nm": 50, "633 nm": 42, "650 nm": 40}, "permittivity_at_633_nm": {"ε1": 18, "ε2": 9.1}, "interband_ε2": {"0.5 eV": 20, "0.75 eV": 7.2, "1 eV": 4.5, "1.25 eV": 4.6, "1.5 eV": 5.8, "2 eV": 9.6, "3 eV": 25, "5 eV": 6.3}, "colour_CIELAB": {"L*": 75, "a*": -4, "b*": -6, "C*": 8}, "sunlight_absorbed_by_an_opaque_piece_percent": 51, "daylight_through_a_10_nm_film_percent": 22, "absorption_of_a_small_sphere_in_water_um2_per_um3": {"400 to 700 nm": 6.4, "700 to 1350 nm": 8.3}, "mean_interband_ε2_from_800_to_2500_nm": 6.7}, "structure": {"cell": {"a": 5.736}, "sites": [["Mn", "4a", 0, 0, 0], ["Co", "8c", 0.25, 0.25, 0.25], ["As", "4b", 0.5, 0.5, 0.5]], "relaxed_in": "r²SCAN", "starting_structure": "a calculated one from the Alexandria database"}, "ground_state": {"method": "r²SCAN", "program": "dft", "energy_above_hull_meV_per_atom": 60, "magnetic_order": "ferromagnetic"}, "notes_on_the_results": {"notes": ["The mean ε₁ first rises through zero at 1.17 eV, but with an ε₂ of 5.9 that is too damped to count as a plasmon. The lowest zero that is sharp, or has little loss, is the plasmon at 21.48 eV.", "Up to 8 eV, the mean ε₂ of the transitions between bands has local peaks of 30 at 2.8 eV and 10 at 6.4 eV. It is already over 1 at 0.3 eV, the lowest energy that is looked at, so no onset is given. A clear window, in which it stays under 1 just above the plasmon, is looked for only where the plasmon lies under 5 eV.", "Between 0.5 and 5 eV, a small sphere of it in water absorbs with its most prominent peak at 1.10 eV, where its cross-section for each volume is 19 μm² per μm³ and ε is −3.0 + 6.1i. By 5 eV that cross-section has risen further, to 77. The sphere's plasmon needs ε₁ near −3.5 and a small ε₂."]}, "run_times": {"this_property": ["r²SCAN single point with independent-particle optics (4 atoms, 16×16×16 k-mesh, 68 bands, k·p interpolation between the k-points, spin-polarised): 73 s on 4 vCPUs (AMD EPYC)."]}}